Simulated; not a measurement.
{"formula": "Mg3Bi2", "space_group": "P-3m1", "property": "the elastic constants, and the bulk, shear and Young's moduli", "method": {"name": "small strains, starting from the crystal as relaxed in rVV10", "program": "VASP 6.6.1", "run_in": "rVV10", "as_run": ["VASP strained the relaxed crystal, in rVV10."], "in_general": "The cell is strained slightly along each independent direction, its atoms are relaxed, and the elastic constants are read from the stresses, in the ground state's own method and magnetic order. The moduli are Hill's means for a dense polycrystal at 0 K. They say how a perfect crystal gives at first, and nothing of when it yields or breaks. Our DFT code, VASP or ABINIT gives the forces and stresses, and our own scripts fit the constants to them. Outside our DFT code they also relax the atoms, and they correct VASP's stress for its cutoff."}, "notes": ["VASP strained the relaxed crystal, in rVV10."], "structure": {"cell": {"a": 4.728, "c": 7.497}, "sites": [["Mg", "1a", 0, 0, 0], ["Mg", "2d", "1/3", "2/3", 0.3735], ["Bi", "2d", "1/3", "2/3", 0.7789]], "relaxed_in": "rVV10", "starting_structure": "a calculated one from the Materials Project"}, "values": {"bulk_modulus_in_GPa": 35, "shear_modulus_in_GPa": 13, "Young's_modulus_in_GPa": 34}, "notes_on_the_results": {"notes": ["Elastic constants in GPa (atoms relaxed under strains of about 2%, x along a and y in the plane of a and b): C₁₁ = 57.5, C₁₂ = 31.1, C₁₃ = 18.9, C₃₃ = 65.9, C₄₄ = 10.5, C₁₄ = −4.7.", "A polycrystal, by Hill's mean: bulk modulus 35.4 GPa, shear modulus 12.8 GPa, Young's modulus 34.2 GPa, Poisson's ratio 0.34."]}, "run_times": {"this_calculation": ["The learned potential PET-OMat, finite-difference Hessian to precondition DFT's relaxation, 4 runs (5 atoms): 10 to 12 s each on 4 vCPUs (AMD EPYC), summing to 43 s.", "VASP, rVV10 relaxation in a fixed cell for the elastic constants, 4 runs (5 atoms, 1,764 k-points): from 7.0 min (2 steps) to 13 min (3 steps) on 16 vCPUs, summing to 42 min.", "Together these used 11 vCPU-hours."]}}